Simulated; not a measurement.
{"formula": "PdHg", "space_group": "P4/mmm", "property": "shifts of the vibrations at Γ with pressure", "method": {"name": "harmonic modes at Γ, from force constants by perturbation theory in r²SCAN, in cells with 2% less and more volume, with the shape and atoms relaxed", "program": "The DFT code, with our own scripts for the modes and their slopes", "known_error": "In our only test on a metal, Sb, the slope was nearly twice the measured one, while in 14 insulators without moments, half of 62 measured slopes, all under 10 cm⁻¹ per GPa, were met within 0.4."}, "notes": ["A Grüneisen parameter is −d ln ν/d ln V, and a slope is that times the frequency over the bulk modulus, both at zero pressure and 0 K.", "In our tests, two codes' Grüneisen parameters differed by up to 0.15 for lines above 170 cm⁻¹, and mostly by up to 0.4 for those from 90 to 150, and none under 90 was compared. For a line near 90 cm⁻¹ that pressure softens fast, they were −5.9 and −4.4.", "In our tests on 20 non-magnetic metals in r²SCAN, 1.5 times the k-points along each axis changed the highest line's Grüneisen parameter by 3% or less in 18, and by 10 and 14% in the other two.", "The k-points can move a metal's low modes far: in our tests a denser mesh raised one by half in one metal, and made a large imaginary one real in another.", "The values leave out spin–orbit coupling."], "caution": "Some of these results are doubtful; see the notes after them.", "values": {"highest_mode_slope_cm-1_per_GPa": 3.6, "highest_mode_gruneisen_parameter": 3.0, "least_gruneisen_parameter_of_modes_from_50_cm-1": 3.0, "modes": [{"frequency_cm-1": 115, "symmetry": "Eu", "allowed_in": "infrared", "gruneisen_parameter": 3.2, "slope_cm-1_per_GPa": 2.8, "kinetic_energy_and_motion": "Pd 65%, Hg 35%"}, {"frequency_cm-1": 154, "symmetry": "A2u", "allowed_in": "infrared", "gruneisen_parameter": 3.0, "slope_cm-1_per_GPa": 3.6, "kinetic_energy_and_motion": "Pd 65%, Hg 35%"}], "bulk_modulus_GPa": 129, "percent_change_of_axes_for_1_percent_of_volume": {"a": 0.34, "c": 0.33}}, "structure": {"cell": {"a": 3.049, "c": 3.763}, "sites": [["Pd", "1a", 0, 0, 0], ["Hg", "1d", 0.5, 0.5, 0.5]], "relaxed_in": "r²SCAN", "starting_structure": "a measured one from the Crystallography Open Database"}, "ground_state": {"method": "r²SCAN", "program": "dft", "energy_above_hull_meV_per_atom": 0, "magnetic_order": "none"}, "notes_on_the_results": {"notes": ["If it's really a metal, free electrons largely hide the infrared lines.", "A separate calculation of its harmonic spectrum, by frozen waves, found no imaginary mode at its own wavevectors."]}, "run_times": {"this_property": ["r²SCAN relaxation in a fixed cell, 7 runs (2 atoms, 5,808 k-points, 1 step): 18 to 30 s each on 4 vCPUs (Intel Xeon), summing to 2.7 min.", "r²SCAN DFPT Γ-point phonons with their ground state, 3 runs (2 atoms, 5,400 k-points): 43 to 83 s each on 16 vCPUs, summing to 2.9 min.", "Together these used 57 vCPU-minutes."]}}